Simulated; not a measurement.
{"step": "SiBr2CH3* → SiBrCH3* + Br*", "face": "tetragonal MoSi₂(110)", "about": "Part of a network of reactions for the thermal atomic layer deposition of MoSi2 on itself. The slab was cut from the crystal at rev-vdW-DF2's lattice (a = 3.215, c = 7.867 Å), and is 6.8 Å thick, with its lowest 50% of atoms held and Mo and Si outermost. In rev-vdW-DF2 its surface energy is 8% above that of the lowest face that was tried, (112), at chemical potentials midway between those of the film's equilibria with its two neighbouring solids. In rev-vdW-DF2's tests of this slab with Cl, CO and an adatom, a finer k-mesh than the energies' moved an energy of adsorption by up to 0.005 eV (0.2%), a wider cell (where the site was the same) by 0.007 eV (0.3%), and more held layers by 0.04 eV (2.1%), where the percentages are of those energies' mean size. The film is taken to be this form of the crystal, though it may grow in another, or be amorphous.", "method": "Plane-wave PAW DFT in our DFT code. rev-vdW-DF2 made the structures and vibrations, from starts that learned potentials proposed, and r²SCAN+rVV10, optB88-vdW and RPBE are single points on those structures. optB88-vdW is close kin to rev-vdW-DF2, so their agreement shows little, and RPBE has no dispersion, so it binds large fragments too weakly. A star marks what is adsorbed. Each fragment is alone in its cell on a clean face, where a film that grows is crowded and rough. Energies are electronic, with no zero-point energy unless they say so. The slab is Mo28Si56, with its lowest 42 atoms held, in a cell of 1.25 nm² by 25 Å, with a dipole correction. Its k-mesh is 2×2 shifted for structures and 3×3 for energies, which are extrapolated from a Gaussian smearing of 0.2 eV. Each energy had a search for lower electronic states. rev-vdW-DF2's also tested for a magnet, and the other methods have spin only where it found one. Wavenumbers are with the slab held still, so by the reduced mass the stretch of a bond to one of its atoms is too low, by up to about half where that atom is much the lighter. Reactants and products are each at their lowest found, and apart, from runs that aren't among those timed here. Atoms count as bonded within 1.22 times the sum of their covalent radii plus 0.1 Å, and hollows of different stacking aren't told apart.", "search": "The learned potential PET-MAD began 18 scans and 40 guesses with the bonds half made, and refined the lowest, which it also tried at 24 other places. Another learned potential climbed from 32 copies of the lowest tops. DFT tried 3 of the lowest paths, and a lower one may exist. Moves between sites and conformers are taken to be faster than the step. One calculator jumped between all these structures, which is the likely cause of any warning on its trajectory's energy.", "known_errors": ["Against 15 barriers of small molecules on Ru, Rh, Ir and NiAl, derived from measurements (three are those of functionals that match molecular beams, one of them RPBE), the mean absolute error was 0.41 eV (46% of the mean size) in rev-vdW-DF2, 0.50 (55%) in r²SCAN+rVV10, 0.35 (39%) in optB88-vdW and 0.16 (18%) in RPBE. On average rev-vdW-DF2 put the 7 from the gas 0.56 eV (77%) too low, the 5 splittings on the surface 0.29 eV (31%) too low and the 3 recombinations 0.28 eV (22%) too high. In rev-vdW-DF2, 29 differences between them of over 0.2 eV (0.87 on average) were 58% off, and 86% had the right sign. So rev-vdW-DF2 missed our pass mark (0.2 eV and 25%, with differences under 50% off and 85% right in sign). RPBE met it. Trends between faces are barely tested. No measured case had a halogen, a precursor or a large ligand, or was on Mo or a silicide.", "A random 162 steps were searched again on PET-MAD alone, about three times as hard and from another seed. In rev-vdW-DF2 its top was over 0.1 eV lower (about 14% of a typical barrier) in 24, and that much higher in 11. Only 10 of the lower ones were converged saddles that lead to the products, and those were at most 0.5 eV lower.", "As a test of the program alone, VASP made r²SCAN+rVV10 single points on the same structures for 1099 steps of smaller fragments without spin. Its barriers differed from our DFT code's by a mean 0.004 eV (0.6% of their mean size), and by at most 0.03."], "outcome": "On the lowest proposed path DFT found no saddle, and its products relaxed straight back to the reactants. The path may rise further, so the barrier is a lower bound for it. The top is no stationary point: DFT relaxed it with its reacting coordinates held where PET-MAD's path was highest, and with springs on any other bond within the adsorbate that was about to part.", "top_above_the_reactants_eV": {"rev-vdW-DF2": 0.14, "r²SCAN+rVV10": 0.15, "optB88-vdW": 0.11, "RPBE": 0.13, "range": "0.04 eV, 30% of their mean size (0.04 eV without RPBE)"}, "reaction_energy_eV": {"rev-vdW-DF2": 0.14, "r²SCAN+rVV10": 0.1, "optB88-vdW": 0.11, "RPBE": 0.06, "range": "0.08 eV, 78% of their mean size (0.04 eV without RPBE)", "signs": "agree"}, "rates": {"about": "By transition-state theory, at kT/h over the highest in free energy of the top and the two sides, with no tunnelling, diffusion or count of equivalent paths. Where two fragments meet, a constant is per site, and is to be multiplied by both coverages. The adsorbate's atoms vibrate harmonically on a rigid slab, with imaginary modes and those under 50 cm⁻¹ raised to that, which understates the entropy of what is loosely bound.", "°C": [200, 300, 400], "forward": {"rev-vdW-DF2_zero_point_change_to_the_top_eV": -0.01, "rev-vdW-DF2_prefactor_over_the_top_at_300_°C_per_s": "6.1e+12", "log10_rate_constant_per_s": {"rev-vdW-DF2": [11.4, 11.7, 11.9], "r²SCAN+rVV10": [11.3, 11.6, 11.8], "optB88-vdW": [11.7, 11.9, 12.1], "RPBE": [11.6, 11.8, 12.0], "range": [0.4, 0.3, 0.3], "range_without_RPBE": [0.4, 0.3, 0.3]}}, "backward": {"rev-vdW-DF2_zero_point_change_to_the_top_eV": -0.01, "rev-vdW-DF2_prefactor_over_the_top_at_300_°C_per_s": "1.7e+12", "log10_rate_constant_per_s": {"rev-vdW-DF2": [12.3, 12.3, 12.3], "r²SCAN+rVV10": [11.7, 11.8, 11.9], "optB88-vdW": [12.3, 12.3, 12.3], "RPBE": [11.6, 11.7, 11.8], "range": [0.7, 0.6, 0.5], "range_without_RPBE": [0.6, 0.5, 0.4]}}}, "in_rev-vdW-DF2": {"apart": {"SiBr2CH3*": "Si to 1 Mo and 1 Si; Br to 1 Mo (×2)", "Br*": "Br to 1 Mo", "SiBrCH3*": "Si to 1 Mo and 1 Si; Br to 1 Mo"}, "along_the_path": {"before": {"eV_against_the_top_on_the_structures_mesh": -0.12, "parting_Si5–Br6_Å": 2.58, "bonded": "Si to 1 Mo and 1 Si; Br to 1 Mo (×2)"}, "top": {"eV_against_the_top_on_the_structures_mesh": 0.0, "parting_Si5–Br6_Å": 3.52, "bonded": "Si to 1 Mo and 1 Si; Br to 1 Mo (×2)"}}, "at_the_top": {"bonds_to_the_slab_Å": {"Si5–Mo(s)": [2.39], "Si5–Si(s)": [2.86], "Br6–Mo(s)": [2.61], "Br7–Mo(s)": [2.77]}, "own_bonds_Å": {"C1–H2": 1.1, "C1–H3": 1.1, "C1–H4": 1.1, "C1–Si5": 1.88, "Si5–Br7": 2.52}, "bader_charge_e": -0.64, "bader_charges_e": {"C1": -0.73, "H2": 0.05, "H3": 0.03, "H4": 0.04, "Si5": 1.04, "Br6": -0.54, "Br7": -0.53}, "work_function_eV": {"clean": 4.45, "with_it": 4.52}, "d_band_centre_of_the_bonded_atoms_when_clean_eV": -0.11, "largest_move_of_a_slab_atom_Å": 0.16, "wavenumbers_cm-1": "21i 46 57 61 76 106 119 151 157 172 182 274 679 697 753 1207 1382 1389 2940 3022 3041", "structure_Å": "C1 0.00 0.00 4.00; H2 0.65 -0.74 4.49; H3 0.45 1.00 4.09; H4 -0.98 0.00 4.51; Si5 -0.21 -0.39 2.17; Br6 2.88 -2.04 2.54; Br7 -0.92 -2.77 2.54; Si(s) 0.69 -1.82 -0.13; Mo(s) -0.20 0.58 -0.02; Mo(s) 3.22 -2.27 -0.04; Mo(s) -1.05 -3.73 -0.05"}}, "notes": ["Another path has a saddle in rev-vdW-DF2, at +0.52 eV from this top."], "run_times": ["a search for a fragment's poses with the learned potential PET-MAD (91 atoms): 378 s on 16 vCPUs (Intel Xeon).", "a search for a step's saddles with the learned potential PET-MAD (91 atoms): 519 s on 16 vCPUs (AMD EPYC).", "rev-vdW-DF2 search for a saddle and its ends in our DFT code, with the learned potential PET-MAD choosing the steps, 2 runs (91 atoms): 329 to 1,209 s each on 16 vCPUs (AMD EPYC, Intel Xeon).", "rev-vdW-DF2 relaxation of a slab in our DFT code (84 atoms): 23 s on 16 vCPUs (AMD EPYC).", "rev-vdW-DF2 single point on a slab in our DFT code, with a search for lower electronic states, 3 runs (84 to 91 atoms): 23 to 874 s each on 16 vCPUs (AMD EPYC, Intel Xeon).", "r²SCAN+rVV10 single point on a slab in our DFT code, with a search for lower electronic states, 2 runs (84 to 91 atoms): 89 to 94 s each on 16 vCPUs (AMD EPYC).", "optB88-vdW single point on a slab in our DFT code, with a search for lower electronic states, 2 runs (84 to 91 atoms): 34 to 53 s each on 16 vCPUs (AMD EPYC).", "RPBE single point on a slab in our DFT code, with a search for lower electronic states, 2 runs (84 to 91 atoms): 34 to 37 s each on 16 vCPUs (AMD EPYC).", "searches for saddles and their ends with a learned potential, and not DFT (91 atoms): 24 s on one shared H100.", "rev-vdW-DF2 force constants of an adsorbate by finite differences in our DFT code, 2 runs (91 atoms): 256 to 317 s each on 16 vCPUs (AMD EPYC)."]}